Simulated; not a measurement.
{"series": "recombinative desorption, as the reaction changes (crystal: Ge; face: (001)-2×1; cover of the other sites: H; site: neighbouring atoms of two dimers in one row; a guest atom: with one Ga atom as the first atom's partner in its dimer)", "what_changes": "the reaction", "about": "These values are gathered from the members' own records, and the series may have further members that aren't given here. A pair of members is compared in the methods that have both. The methods disagree on it if two put it in opposite orders, each by more than any stated margin, and it's otherwise too close to tell if one is within that margin. Signs are counted likewise. A percentage is null where the mean size is within the margin. Agreement between methods doesn't show that they're right.", "quantities": [{"quantity": "the largest rise on the whole way from the reactants to the products, any desorption included, in eV", "methods_and_checks": ["Plane-wave PAW DFT on slabs in the DFT code, with no zero-point terms. A learned potential proposed the structures, r²SCAN+rVV10 converged them, and any other method is a single point on those. This sort of step missed our check against measurements. Against 6 measured barriers to the desorption of H₂ from Si, Ge and diamond, and of HCl and HBr from Ge, with zero-point terms added and the lowest of our mechanisms for each, r²SCAN+rVV10 was off by 0.33 eV on average (15% of their mean size), and too high in 4. On the same structures the error was 0.34 eV (15%) in HSE06-D3(BJ), 0.43 eV (19%) in rev-vdW-DF2, 0.49 eV (21%) in RPBE. Of 8 differences over 0.3 eV between those cases, r²SCAN+rVV10 had the right sign in 8, and was off by 0.63 eV (39%) on average. Most of the references rest on desorption peaks with an assumed prefactor, and are uncertain by about 15%. The largest misses, on diamond, are each for one mechanism. RPBE has no dispersion term, so can put a state that dispersion binds, as it does a large adsorbed molecule, far too high. The methods' agreement is therefore also counted without it."], "members": [{"member": "Cl* + H* → HCl(g), at neighbouring atoms of two dimers in one row (Ge–Cl and Ge–H)", "note": "No saddle was found.", "r²SCAN+rVV10": 2.19, "HSE06-D3(BJ)": 2.17, "rev-vdW-DF2": 1.75, "RPBE": 1.48}, {"member": "H* + H* → H₂(g), at neighbouring atoms of two dimers in one row (Ge–H and Ge–H)", "r²SCAN+rVV10": 1.63, "HSE06-D3(BJ)": 1.71, "rev-vdW-DF2": 1.32, "RPBE": 1.38}], "agreement": {"margin": 0.03, "all methods but RPBE": {"on_each_member's_sign": {"agree": 2, "disagree": 0}, "on_each_pair's_order": {"agree": 1, "disagree": 0}}, "all methods": {"on_each_member's_sign": {"agree": 2, "disagree": 0}, "on_each_pair's_order": {"agree": 1, "disagree": 0}}, "HSE06-D3(BJ) against r²SCAN+rVV10": {"on_each_member's_sign": {"agree": 2, "disagree": 0}, "on_each_pair's_order": {"agree": 1, "disagree": 0}, "mean_difference": 0.03, "mean_absolute_difference_as_percent_of_the_mean_size": 2.6, "mean_absolute_difference_in_changes_between_members_as_percent_of_their_mean_size": 17.9}, "rev-vdW-DF2 against r²SCAN+rVV10": {"on_each_member's_sign": {"agree": 2, "disagree": 0}, "on_each_pair's_order": {"agree": 1, "disagree": 0}, "mean_difference": -0.375, "mean_absolute_difference_as_percent_of_the_mean_size": 19.6, "mean_absolute_difference_in_changes_between_members_as_percent_of_their_mean_size": 23.2}, "RPBE against r²SCAN+rVV10": {"on_each_member's_sign": {"agree": 2, "disagree": 0}, "on_each_pair's_order": {"agree": 1, "disagree": 0}, "mean_difference": -0.48, "mean_absolute_difference_as_percent_of_the_mean_size": 25.1, "mean_absolute_difference_in_changes_between_members_as_percent_of_their_mean_size": 82.1}}}, {"quantity": "the reaction energy, in eV", "methods_and_checks": ["Plane-wave PAW DFT on slabs in the DFT code, with no zero-point terms. A learned potential proposed the structures, r²SCAN+rVV10 converged them, and any other method is a single point on those. This sort of step missed our check against measurements. Against 6 measured barriers to the desorption of H₂ from Si, Ge and diamond, and of HCl and HBr from Ge, with zero-point terms added and the lowest of our mechanisms for each, r²SCAN+rVV10 was off by 0.33 eV on average (15% of their mean size), and too high in 4. On the same structures the error was 0.34 eV (15%) in HSE06-D3(BJ), 0.43 eV (19%) in rev-vdW-DF2, 0.49 eV (21%) in RPBE. Of 8 differences over 0.3 eV between those cases, r²SCAN+rVV10 had the right sign in 8, and was off by 0.63 eV (39%) on average. Most of the references rest on desorption peaks with an assumed prefactor, and are uncertain by about 15%. The largest misses, on diamond, are each for one mechanism. RPBE has no dispersion term, so can put a state that dispersion binds, as it does a large adsorbed molecule, far too high. The methods' agreement is therefore also counted without it."], "members": [{"member": "Cl* + H* → HCl(g), at neighbouring atoms of two dimers in one row (Ge–Cl and Ge–H)", "r²SCAN+rVV10": 2.19, "HSE06-D3(BJ)": 2.17, "rev-vdW-DF2": 1.75, "RPBE": 1.48}, {"member": "H* + H* → H₂(g), at neighbouring atoms of two dimers in one row (Ge–H and Ge–H)", "r²SCAN+rVV10": 1.52, "HSE06-D3(BJ)": 1.53, "rev-vdW-DF2": 1.04, "RPBE": 0.92}], "agreement": {"margin": 0.03, "all methods but RPBE": {"on_each_member's_sign": {"agree": 2, "disagree": 0}, "on_each_pair's_order": {"agree": 1, "disagree": 0}}, "all methods": {"on_each_member's_sign": {"agree": 2, "disagree": 0}, "on_each_pair's_order": {"agree": 1, "disagree": 0}}, "HSE06-D3(BJ) against r²SCAN+rVV10": {"on_each_member's_sign": {"agree": 2, "disagree": 0}, "on_each_pair's_order": {"agree": 1, "disagree": 0}, "mean_difference": -0.005, "mean_absolute_difference_as_percent_of_the_mean_size": 0.8, "mean_absolute_difference_in_changes_between_members_as_percent_of_their_mean_size": 4.5}, "rev-vdW-DF2 against r²SCAN+rVV10": {"on_each_member's_sign": {"agree": 2, "disagree": 0}, "on_each_pair's_order": {"agree": 1, "disagree": 0}, "mean_difference": -0.46, "mean_absolute_difference_as_percent_of_the_mean_size": 24.8, "mean_absolute_difference_in_changes_between_members_as_percent_of_their_mean_size": 6.0}, "RPBE against r²SCAN+rVV10": {"on_each_member's_sign": {"agree": 2, "disagree": 0}, "on_each_pair's_order": {"agree": 1, "disagree": 0}, "mean_difference": -0.655, "mean_absolute_difference_as_percent_of_the_mean_size": 35.3, "mean_absolute_difference_in_changes_between_members_as_percent_of_their_mean_size": 16.4}}}]}